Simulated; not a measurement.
{"material": "amorphous Sb₆₀Se₄₀", "family": "selector and phase-change alloys", "design": {"base": "Sb", "second": "Se", "second_percent": 40, "third": null, "third_percent": 0, "fourth": null, "fourth_percent": 0}, "nominal_atomic_percent": {"Sb": 60.0, "Se": 40.0}, "method": "One cell of this glass, which learned potentials quenched from the melt and DFT then relaxed. One cell's values scatter about the glass's. The melts were cooled under a load, which was chosen to bring six trial glasses near their measured densities. So fast a quench leaves more disorder than a real glass has, and the composition may really crystallise or unmix. VASP then calculated the cells in r²SCAN+rVV10 at one k-point, without spin. A cell counts as relaxed if no force is over 0.15 eV/Å. A learned potential proposes how the ions follow a strain or a field, and directions in which it slides are pinned. That can leave one cell's modulus a fifth too high. The moduli are Voigt's averages, an upper bound. Neighbours are counted within 0.4 Å of the sum of their covalent radii but not across four-membered rings, and their means are over the atoms. The mean bond length averages each kind of bond's median. The formation energy is from the elements' crystals and molecules, whose runs had their own cutoff and k-meshes, with no correction. The electrons' responses are plain r²SCAN's. The spectrum is of independent electrons on a finer mesh, with the empty bands raised by HSE06's shift. Tauc's line is fitted where α is 100,000 to 400,000 per cm. The index is at 1550 nm, from that spectrum alone. The index leaves out the defects' absorption, below the Tauc gap or under 0.25 eV in r²SCAN. A nearly gapless cell's index can be a fifth from the others'.", "check_against_measurements": {"summary": "Against measurements on chalcogenide films and glasses, this method's mean error, and its root-mean-square error in a change, were: density 3% low and 4% (32 cases, and 1 with no value); Young's modulus 14% low and 20% (32 cases); index 7% high and 11% (18 cases); dielectric constant κ 4% high and 24% (8 cases, and 2 with no value); Tauc gap 22% low and 29% (27 cases). Over amorphous materials of all sorts, they were 1% high and 2% for 50 bond lengths, and 1% high and 13% for 53 coordination numbers. Between like materials the Tauc gap did no better than predicting no change. There were too few cases to judge dielectric constant κ. No formation energy or thermal conductivity was compared.", "properties": {"density": {"bar": "met", "least_change_taken_as_resolved": "10%"}, "Young's modulus": {"bar": "missed, with an error in a change of 20%, against a bar of 13% and 44% for predicting no change", "least_change_taken_as_resolved": "22%"}, "refractive index": {"bar": "missed, with an error in a change of 11%, against a bar of 3.5% and 22% for predicting no change", "least_change_taken_as_resolved": "13%"}, "mean bond length": {"bar": "missed, with an error in a change of 2.7% among films, against a bar of 2% and 22% for predicting no change", "least_change_taken_as_resolved": "4%"}, "mean coordination number": {"bar": "missed, with an error in a change of 13% (15% among films), against a bar of 10% and 69% for predicting no change", "least_change_taken_as_resolved": "17%"}}, "failed": {"Tauc gap, between like materials": "an error in a change of 29%, against a bar of 9% and 24% for predicting no change"}}, "atoms_in_the_cell": {"Sb": 60, "Se": 40}, "density_g_per_cm3": 5.631, "youngs_modulus_gpa": 25.281, "mean_coordination": 2.72, "mean_bond_length_angstrom": 2.755, "formation_energy_ev_per_atom": -0.066, "refractive_index": 4.955, "bulk_modulus_gpa": 20.391, "shear_modulus_gpa": 9.773, "hse06_gap_between_levels_at_gamma_ev": 0.6, "failures": ["It gave no response to a field. Its Born charges missed their sum rule by over 0.1 e an atom, as a stalled run's can, and it is left out."], "structure_from_the_learned_potential": {"cubic_cell_side_angstrom": 14.335, "positions_angstrom": {"Sb": [[13.635, 13.149, 5.061], [12.686, 10.548, 2.481], [12.17, 1.468, 6.507], [3.472, 2.992, 7.102], [7.381, 8.307, 10.022], [8.698, 8.326, 12.599], [8.806, 0.132, 8.793], [1.018, 4.9, 6.503], [8.92, 0.61, 1.381], [5.141, 13.413, 1.162], [8.07, 4.282, 7.431], [4.689, 4.025, 9.517], [6.126, 14.295, 11.71], [12.361, 6.078, 3.468], [11.125, 9.539, 0.301], [4.039, 14.21, 4.134], [6.945, 12.615, 6.155], [12.191, 6.127, 12.893], [9.211, 7.666, 1.625], [1.42, 0.805, 5.316], [8.966, 0.015, 11.646], [11.606, 11.59, 8.332], [6.059, 7.997, 13.781], [9.324, 11.491, 11.81], [0.521, 7.191, 0.454], [5.07, 4.307, 4.546], [3.647, 2.792, 13.59], [1.782, 4.553, 2.531], [9.689, 0.419, 5.408], [6.49, 2.512, 13.063], [5.431, 0.987, 6.467], [11.92, 5.083, 8.544], [10.01, 12.358, 3.789], [0.937, 4.546, 10.743], [6.491, 11.941, 13.322], [12.133, 12.013, 11.172], [10.553, 8.253, 4.151], [13.673, 9.088, 6.299], [12.401, 9.219, 11.924], [9.258, 6.162, 9.444], [1.706, 0.974, 8.244], [14.233, 8.245, 3.055], [1.724, 12.964, 2.114], [14.208, 11.639, 0.321], [7.253, 5.55, 2.876], [6.019, 8.042, 3.667], [12.984, 3.265, 12.392], [2.649, 10.934, 7.504], [12.435, 13.86, 13.837], [11.578, 0.81, 9.259], [2.706, 12.406, 11.048], [0.436, 0.903, 12.775], [3.381, 7.57, 11.114], [0.718, 9.459, 12.997], [3.062, 8.581, 3.35], [6.34, 11.778, 8.876], [14.328, 3.198, 4.395], [7.147, 8.211, 6.421], [12.309, 2.704, 1.771], [9.398, 5.519, 12.245]], "Se": [[3.21, 0.197, 14.008], [9.813, 2.106, 3.361], [7.681, 13.208, 2.901], [8.686, 10.536, 9.061], [3.106, 7.647, 0.95], [6.965, 2.475, 5.055], [13.611, 6.532, 10.343], [5.815, 6.002, 7.013], [4.738, 11.782, 5.036], [6.76, 2.028, 1.273], [10.955, 3.153, 10.289], [10.795, 3.66, 6.382], [2.303, 5.805, 12.716], [3.774, 2.848, 2.587], [4.872, 9.663, 8.187], [2.803, 5.915, 9.094], [7.346, 2.332, 9.12], [14.185, 3.307, 8.32], [3.211, 2.37, 10.941], [11.124, 5.591, 1.072], [10.941, 2.23, 13.876], [7.149, 9.567, 1.968], [3.581, 11.315, 1.387], [1.769, 8.502, 6.87], [1.117, 11.462, 4.196], [9.17, 6.669, 5.7], [9.922, 11.77, 0.171], [4.893, 10.506, 11.936], [13.07, 6.52, 6.262], [12.276, 9.102, 8.556], [0.307, 13.702, 10.65], [8.894, 10.827, 5.568], [3.708, 13.466, 8.798], [2.819, 6.198, 4.49], [5.673, 6.406, 11.55], [12.82, 0.088, 2.081], [6.225, 5.556, 0.517], [1.597, 10.408, 9.854], [14.034, 12.433, 7.536], [0.229, 3.19, 0.384]]}}, "structure_relaxed_by_dft": {"cubic_cell_side_angstrom": 14.559, "positions_angstrom": {"Sb": [[14.056, 13.421, 5.191], [12.866, 10.793, 2.493], [12.198, 1.452, 6.334], [3.52, 3.004, 7.247], [7.366, 8.376, 10.377], [8.799, 8.523, 12.909], [8.684, 0.301, 8.959], [1.139, 4.677, 6.759], [8.927, 0.494, 1.34], [5.076, 13.682, 1.062], [8.595, 4.341, 8.11], [4.719, 4.412, 9.54], [6.354, 0.113, 11.894], [12.813, 6.091, 3.693], [11.128, 9.722, 0.39], [4.156, 14.247, 4.423], [6.994, 12.609, 6.21], [12.447, 6.31, 12.923], [9.52, 7.314, 1.766], [1.675, 0.71, 5.723], [9.225, 0.083, 11.763], [11.567, 11.803, 8.39], [6.256, 8.255, 14.351], [9.492, 11.745, 11.927], [0.679, 7.284, 0.369], [5.243, 4.18, 4.99], [3.787, 2.894, 13.714], [2.028, 4.567, 2.791], [9.687, 0.364, 5.337], [6.667, 2.622, 13.288], [5.547, 0.66, 6.744], [12.266, 5.135, 8.317], [10.05, 12.486, 3.711], [0.977, 4.793, 10.905], [6.469, 12.297, 13.496], [12.29, 12.038, 11.196], [10.87, 8.256, 4.228], [13.746, 9.451, 6.243], [12.554, 9.325, 12.445], [9.558, 6.602, 9.753], [1.738, 0.864, 8.774], [14.393, 8.403, 2.899], [1.672, 13.183, 1.978], [14.294, 11.88, 0.273], [7.374, 5.644, 2.994], [6.022, 8.064, 3.781], [13.511, 3.479, 12.521], [2.744, 11.121, 7.715], [12.471, 14.343, 13.925], [11.49, 1.04, 9.115], [2.522, 12.376, 11.444], [0.346, 0.974, 12.726], [3.548, 7.741, 11.255], [0.722, 9.677, 13.314], [2.738, 8.598, 3.642], [6.476, 11.844, 8.961], [0.229, 3.032, 4.558], [7.462, 8.185, 6.416], [12.457, 2.702, 1.807], [9.611, 5.759, 12.502]], "Se": [[3.307, 0.298, 13.952], [9.859, 1.979, 3.295], [7.672, 13.357, 2.976], [8.808, 10.629, 9.18], [3.153, 7.634, 1.236], [7.037, 2.314, 5.406], [13.693, 6.697, 10.509], [6.36, 5.912, 7.249], [4.709, 11.796, 5.218], [6.815, 1.992, 1.25], [10.822, 3.408, 9.912], [11.338, 3.852, 6.045], [2.403, 5.978, 12.858], [3.991, 2.894, 2.901], [4.96, 9.741, 8.38], [3.08, 6.439, 9.037], [7.271, 2.519, 9.515], [14.223, 3.288, 8.544], [3.356, 2.669, 11.077], [11.476, 5.577, 1.2], [11.04, 2.169, 14.233], [7.295, 9.479, 2.0], [3.541, 11.566, 1.234], [1.717, 8.876, 6.817], [1.193, 11.716, 4.119], [9.488, 6.683, 5.767], [10.112, 12.069, 0.013], [4.728, 10.976, 12.086], [13.557, 6.802, 6.272], [12.063, 9.285, 8.245], [14.517, 14.155, 10.508], [9.21, 10.713, 5.349], [3.666, 13.723, 9.411], [2.785, 6.197, 4.747], [5.802, 6.516, 11.752], [12.984, 0.046, 1.92], [6.374, 5.742, 0.602], [1.539, 10.471, 9.987], [14.235, 12.3, 7.508], [0.108, 3.31, 0.324]]}}, "run_times": ["melt and quench on a learned NEP in LAMMPS, and an anneal on PET-MAD-S 1.6, 6 runs (100 atoms): 689 to 1,002 s each on 4 vCPUs (AMD EPYC, Intel Xeon).", "r²SCAN+rVV10 relaxation in VASP, 6 runs (100 atoms): 421 to 1,961 s each on 16 vCPUs (AMD EPYC, Intel Xeon).", "r²SCAN response to a field in VASP, 4 runs (100 atoms): 2,360 to 11,387 s each on 16 vCPUs (AMD EPYC, Intel Xeon).", "r²SCAN+rVV10 force constants in VASP (100 atoms): 504 s on 16 vCPUs (AMD EPYC).", "r²SCAN+rVV10 elastic constants in VASP, 6 runs (100 atoms): 745 to 1,575 s each on 16 vCPUs (AMD EPYC, Intel Xeon).", "HSE06 levels in VASP, 4 runs (100 atoms): 220 to 259 s each on 16 vCPUs (AMD EPYC).", "r²SCAN optical spectrum in VASP, 4 runs (100 atoms): 421 to 809 s each on 16 vCPUs (AMD EPYC)."]}